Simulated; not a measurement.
{"formula": "La3Pt4Zn4", "space_group": "Immm", "property": "a calculation that gave no result", "of": {"calculation": "a core-hole calculation", "settings": {"element": "Zn", "functional": "hse06"}}, "method": {"name": "a core-hole calculation in HSE06, for the crystal as relaxed in r²SCAN", "program": "dft"}, "structure": {"cell": {"a": 4.139, "b": 7.504, "c": 14.458}, "sites": [["La", "2a", 0, 0, 0], ["La", "4j", 0.5, 0, 0.3727], ["Pt", "4h", 0, 0.2034, 0.5], ["Pt", "4i", 0, 0, 0.2182], ["Zn", "8l", 0, 0.3078, 0.326]], "relaxed_in": "r²SCAN", "starting_structure": "a calculated one from the Materials Project"}, "ground_state": {"method": "r²SCAN", "program": "dft", "energy_above_hull_meV_per_atom": 0, "magnetic_order": "none"}, "notes_on_the_results": {"notes": ["The supercell needed more memory than a run is given here."]}, "run_times": {"this_calculation": ["HSE06 single point (11 atoms, 128 k-points): 42 s on 16 vCPUs (AMD EPYC).", "HSE06 ΔSCF core-level binding energy from a ground state and a spin-polarised core-hole run, out of memory (88 atoms, 16 k-points): 71 s on 32 vCPUs (AMD EPYC).", "Together these used 49 vCPU-minutes."]}}